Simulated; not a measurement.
{"formula": "Bi2Se3", "space_group": "P2_1/m", "property": "surface energy and band edges", "of": {"face": "(1 0 -1)", "termination": "Se, with Se at 0.85 Å and Bi at 1.04 Å beneath it as cut"}, "method": {"name": "r²SCAN+rVV10 on a slab, with HSE06 for the band edges that are marked so", "program": "dft", "known_error": "In our tests on ten faces, ionisation energies were on average 0.4 eV off in HSE06 and 0.8 in r²SCAN, and up to 1.1 and 1.7 too low (MgO), and seven faces' affinities 0.3 and 0.4 eV off on average, and up to 0.9 and 1.2; the surface energy is untested."}, "notes": ["The band edges are the crystal's own, and leave out the face's states in the gap.", "The cut breaks 7.6 Bi–Se (3.06 Å) bonds per nm², for the two new faces together.", "The slab is bare and stoichiometric. A learned potential (PET-OMat) chose its cut and starting positions, from which r²SCAN+rVV10 relaxed it, with its middle held. A reconstruction may have been missed.", "The remaining notes are on the crystal's structure and ground state.", "Without spin–orbit coupling, the gap in r²SCAN+rVV10 of a compound of Pb, Bi or Po can be far wider than the real one, as it is in PbTe and Bi₂Te₃.", "With spin–orbit coupling a gap in r²SCAN+rVV10 is usually too narrow, so it needn't be nearer the real one than the gap without."], "structure": {"cell": {"a": 7.2, "b": 4.139, "c": 10.261, "beta": 88.39}, "sites": [["Bi", "2e", 0.0953, 0.25, 0.1455], ["Bi", "2e", 0.747, 0.25, 0.5175], ["Se", "2e", 0.0756, 0.25, 0.6666], ["Se", "2e", 0.4246, 0.25, 0.329], ["Se", "2e", 0.752, 0.25, 0.0148]], "relaxed_in": "r²SCAN+rVV10", "starting_structure": "a calculated one from the Alexandria database", "slab": {"atoms": 40, "thickness_A": 23.3, "surface_cell": {"a": 4.14, "b": 12.7, "gamma": 90.0}}}, "values": {"surface_energy_J_per_m2": 0.35, "ionisation_energy_eV": 5.55, "electron_affinity_eV": 4.43, "ionisation_energy_hse06_eV": 5.69, "electron_affinity_hse06_eV": 4.34, "gap_at_face_eV": 0.87, "empty_surface_states_below_conduction_bottom_eV": 0.25, "tensile_surface_stress_averaged_over_directions_N_per_m": 0.0, "outer_atoms_move_out_from_slab_middle_A": {"Se": 0.02}}, "ground_state": {"method": "r²SCAN+rVV10", "program": "dft", "energy_above_hull_meV_per_atom": 13, "magnetic_order": "none"}, "notes_on_the_results": {"notes": ["The values leave out spin–orbit coupling, which takes the crystal's gap from 1.12 to 0.53 eV, and can move both band edges.", "The remaining notes are on the crystal's structure and ground state.", "The crystal lies 13 meV per atom above another structure of this formula, a measured one (COD 9011965) in space group R-3m."]}, "run_times": {"this_property": ["The learned potential PET-OMat, first guess at the structure, which DFT may not use (10 atoms): 15 s on 4 vCPUs (AMD EPYC).", "The learned potential PET-OMat, screening and relaxations of candidate slabs, 3 runs (at most 128 atoms): from 37 s (1 face) to 3.1 min (15 faces) on 16 vCPUs (AMD EPYC), summing to 4.6 min.", "r²SCAN+rVV10 relaxation in a fixed cell, 8 runs (cell with vacuum): from 19 s (20 atoms, 8 k-points, 5 steps) to 56 s (40 atoms, 12 k-points, 5 steps) on 16 vCPUs (AMD EPYC), summing to 4.3 min.", "r²SCAN+rVV10 single point, 6 runs: from 8 s (10 atoms, 40 k-points) to 48 s (20 atoms, 10 k-points, cell with vacuum) on 4 vCPUs, summing to 2.2 min.", "r²SCAN+rVV10 single point, 9 runs: from 9 s (10 atoms, 126 k-points) to 38 s (40 atoms, 21 k-points, cell with vacuum) on 16 vCPUs (AMD EPYC), summing to 3.0 min.", "r²SCAN+rVV10 single point with band energies, 4 runs (bands at 21 k-points, cell with vacuum): from 33 s (40 atoms, 10 k-points) to 67 s (40 atoms, 21 k-points) on 16 vCPUs (AMD EPYC), summing to 3.0 min.", "r²SCAN+rVV10 single point with band energies, 2 runs (10 atoms, bands at 1 k-point): 11 s (30 k-points) and 16 s (72 k-points) on 4 vCPUs (AMD EPYC).", "HSE06 single point with band energies (10 atoms, 72 k-points, bands at 7 k-points): 42 s on 16 vCPUs (AMD EPYC).", "HSE06 single point, 4 runs (cell with vacuum): from 34 s (20 atoms, 6 k-points) to 2.8 min (30 atoms, 8 k-points) on 16 vCPUs (AMD EPYC), summing to 4.9 min.", "Together these used 5.6 vCPU-hours.", "These runs were for 4 cuts of its faces together."]}}